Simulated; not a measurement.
{"formula": "SmAuGe", "space_group": "P6_3mc", "property": "optical response and colour of a metal", "method": {"name": "r²SCAN", "program": "our DFT code", "known_error": "In our tests on 21 metals, its reflectance near 633 nm missed the measured one by 4 percentage points in the median, but by 19 to 28 in copper, TiN and AuAl₂, and in an earlier test by 38 in VN."}, "notes": ["The spectrum is that of independent particles, without local fields or spin–orbit coupling. The free electrons' damping isn't calculated, but taken as 0.1 eV. The transitions between bands are smeared by 0.1 eV, and their lifetimes, which would smooth peaks and dips, are left out.", "A reflectance is a flat surface's at normal incidence, and the colour is that of its mirror reflection in daylight. They and ε are means over polarisations. The film is free-standing and has that mean ε, and the sunlight is AM1.5G. The sphere is far smaller than the wavelength, and a value for a range is a mean over photon energy.", "r²SCAN puts the filled d bands of Au too high, so any transitions from them begin too low, in a true metal by some tenths of an eV. The 4f electrons of Sm are held in the core, so every transition from or to them is missing.", "The lowest plasmon is taken as the first energy at which ε₁ rises through zero with an ε₂ under 2, or under 5 if that zero is sharp. The strongest peak of energy loss can lie far higher. Over 8 eV ε₁ often grazes zero, so the plasmon can be many eV wide, and another zero could have counted. Its energy hasn't been tested against measurement.", "The remaining notes are on the crystal's structure and ground state.", "Sm is calculated as trivalent, with its 4f electrons held in the core, so their moment and levels are left out. Its PAW file is pslibrary's, regenerated with an added f projector that was set by agreement with VASP.", "The ground state's values with spin–orbit coupling are our DFT code's without it, plus the changes that VASP finds in r²SCAN, since our DFT code can't add it with our PAW files that hold 4f electrons in the core."], "caution": "The crystal's structure or ground state is in some doubt; see the notes after the results.", "values": {"unscreened_plasma_energy_of_free_electrons_eV": 1.64, "least_unscreened_plasma_energy_over_polarisations_eV": 1.2, "polarisation_of_plasmon_and_onset": "across c", "lowest_plasmon_eV": 14.06, "interband_onset_eV": null, "reflectance_percent": {"450 nm": 49, "550 nm": 62, "633 nm": 67, "650 nm": 67}, "permittivity_at_633_nm": {"ε1": -7.1, "ε2": 34}, "interband_ε2": {"0.5 eV": 8.9, "0.75 eV": 9.2, "1 eV": 10, "1.25 eV": 19, "1.5 eV": 36, "2 eV": 31, "3 eV": 11, "5 eV": 9.7}, "plasmonic_quality_−ε1/ε2_at_633_nm": 0.21, "colour_CIELAB": {"L*": 83, "a*": 0, "b*": 12, "C*": 12}, "sunlight_absorbed_by_an_opaque_piece_percent": 44, "daylight_through_a_10_nm_film_percent": 20, "width_of_hyperbolic_range_eV": 0.0, "absorption_of_a_small_sphere_in_water_um2_per_um3": {"400 to 700 nm": 17, "700 to 1350 nm": 1.6}, "mean_interband_ε2_from_800_to_2500_nm": 16}, "structure": {"cell": {"a": 4.435, "c": 7.713}, "sites": [["Sm", "2a", 0, 0, 0], ["Au", "2b", "1/3", "2/3", 0.2269], ["Ge", "2b", "1/3", "2/3", 0.7843]], "relaxed_in": "r²SCAN", "starting_structure": "a calculated one from the Materials Project"}, "ground_state": {"method": "r²SCAN", "program": "our DFT code", "energy_above_hull_meV_per_atom": 0, "magnetic_order_without_4f_moments": "none"}, "notes_on_the_results": {"notes": ["The free electrons' plasma energy is 1.64 eV (1.8 across c and 1.2 along c). The plasmon is given for light polarised across c, where the crystal conducts best. That polarisation's ε₁ first rises through zero at 0.33 eV, but with an ε₂ of 21 that is too damped to count as a plasmon. The lowest zero that is sharp, or has little loss, is the plasmon at 14.06 eV. By axis, the lowest plasmons are: none under 8 eV (a zero at 0.33 eV is too damped) across c and 6.25 eV (a zero at 0.17 eV is too damped) along c.", "Up to 8 eV, the mean ε₂ of the transitions between bands has a local peak of 54 at 1.7 eV. For light polarised across c, the ε₂ of the transitions between bands is already over 1 at 0.3 eV, the lowest energy that is looked at, so no onset is given. A clear window, in which it stays under 1 just above the plasmon, is looked for only where the plasmon lies under 5 eV.", "At 633 nm, by axis, ε is 0.70 + 37i across c and −23 + 27i along c. Depending on the polarisation, it reflects 63% across c and 76% along c, a contrast of 13 points.", "The absorption of a small sphere of it in water has no strong, clear peak between 0.5 and 5 eV, but rises to 50 μm² per μm³ by 5 eV. The sphere's plasmon needs ε₁ near −3.5 and a small ε₂.", "From 4.84 eV to 5.50 eV, ε₁ is negative for one polarisation and positive for another, and that is the widest of several such stretches. But to count as hyperbolic it has to be larger in size than ε₂ in both, and no such range is 0.05 eV wide. Within that stretch it comes nearest at 5.36 eV, where ε is −2.4 + 9.7i across c and 0.83 + 6.3i along c.", "The remaining notes are on the crystal's structure and ground state.", "Learned potentials relaxed some other structures of this formula and put them higher, and DFT didn't calculate them, so one may still be lower."]}, "run_times": {"this_property": ["Our DFT code, r²SCAN single point with independent-particle optics (6 atoms, 600 k-points, 48 empty bands): 19 min on 4 vCPUs (AMD EPYC)."]}}